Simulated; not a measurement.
{"formula": "FePtInO6", "space_group": "P4_2nm", "property": "altermagnetism and spin splitting", "method": {"name": "r²SCAN+U (U = 2.5 eV on Fe)", "program": "dft", "known_error": "Its classing of a given order agreed with a second analysis for all 137 antiferromagnets in our tests, so it is as sure as the calculated order and structure."}, "notes": ["In the calculated order, spins are parallel out to 3.16 Å, and opposed in half of the Fe–Pt pairs at 3.66 Å and in all of the Fe–Fe pairs at 4.65 Å. The real crystal's pattern can be another.", "The values leave out spin–orbit coupling.", "The remaining notes are on the crystal's structure and ground state.", "The magnetic orders were compared without spin–orbit coupling, which is strong on Pt, and can change which is lowest.", "r²SCAN+U can choose the wrong magnetic order, or give one to a crystal that really has none."], "caution": "The crystal's structure or ground state is in some doubt; see the notes after the results.", "values": {"is_altermagnet": false, "largest_spin_moment_within_a_sphere_μB": 3.9, "best_other_order_less_best_altermagnet_meV_per_magnetic_atom": -27}, "structure": {"cell": {"a": 4.652, "c": 9.524}, "sites": [["Fe", "2a", 0, 0, 0], ["Pt", "2a", 0, 0, 0.3323], ["In", "2a", 0, 0, 0.6646], ["O", "4c", 0.1818, 0.1818, 0.1676], ["O", "4c", 0.1998, 0.1998, 0.4866], ["O", "4c", 0.2098, 0.2098, 0.8384]], "relaxed_in": "r²SCAN+U (U = 2.5 eV on Fe)", "starting_structure": "a calculated one from the Alexandria database"}, "ground_state": {"method": "r²SCAN+U", "program": "dft", "energy_above_hull_meV_per_atom": 189, "magnetic_order": "antiferromagnetic"}, "notes_on_the_results": {"notes": ["It isn't an altermagnet, since a translation takes one spin's atoms to the other's, which makes the two spins' bands the same at every k-point. Of the orders that were searched, the best altermagnet lies 27 meV per Fe or Pt atom higher. That compares the best order of each sort on the structure and k-points of the search's rougher runs, and so leaves out what each gains by relaxing.", "The remaining notes are on the crystal's structure and ground state.", "The ground state's band edges weren't searched for again with spin–orbit coupling, so its gap with that may be too wide.", "The crystal has moments on Pt, which has no U, and in our tests on such compounds so narrow a gap in r²SCAN+U was typically a seventh of HSE06's."]}}